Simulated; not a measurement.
{"formula": "Na3Sb", "space_group": "Fm-3m", "property": "infrared spectrum", "method": {"name": "r²SCAN+rVV10, from the harmonic vibrations at Γ and the Born charges, with the response to a field in r²SCAN", "program": "dft", "known_error": "In our tests of r²SCAN on 200 measured infrared and Raman lines of 41 crystals, half of the frequencies were within 1.6% and nine in ten within 7%, soft ones worst, but no intensity was compared with a measurement."}, "notes": ["By symmetry, the optical modes are T2g, seen in Raman spectra alone; and 2T1u, seen in infrared spectra alone.", "Only a few kinds of bond are examined in naming a mode's motion, so it may also stretch others.", "The lines are at their harmonic, transverse frequencies. Stability away from Γ wasn't calculated. Intensities are areas, averaged over directions and for a mole of the formula as it's written. A relative one has the largest as 100, and is null where symmetry forbids the line. Only the main shares of the kinetic energy are given.", "The values leave out spin–orbit coupling.", "The remaining notes are on the crystal's structure and ground state.", "Without spin–orbit coupling, a narrow gap in r²SCAN+rVV10 of a compound of Sb, Te, Hg or Tl can be too wide as well as too narrow.", "With spin–orbit coupling a gap in r²SCAN+rVV10 is usually too narrow, so it needn't be nearer the real one than the gap without."], "structure": {"cell": {"a": 7.427}, "sites": [["Na", "4a", 0, 0, 0], ["Na", "8c", 0.25, 0.25, 0.25], ["Sb", "4b", 0.5, 0.5, 0.5]], "relaxed_in": "r²SCAN+rVV10", "starting_structure": "a calculated one from the Materials Cloud three-dimensional crystals database, as copied in the data set Massive Atomic Diversity"}, "values": {"infrared_active_lines": 2, "strongest_line_cm-1": 89, "its_intensity_km_per_mol": 574, "total_intensity_km_per_mol": 648, "highest_polar_longitudinal_frequency_cm-1": 180, "lines": [{"frequency_cm-1": 89, "symmetry": "T1u", "relative_intensity": 100, "raman_active": false, "kinetic_energy": "Na 73%, Sb 27%", "motion": "stretches Na–Sb"}, {"frequency_cm-1": 171, "symmetry": "T1u", "relative_intensity": 13, "raman_active": false, "kinetic_energy": "Na 91%"}, {"frequency_cm-1": 172, "symmetry": "T2g", "relative_intensity": null, "raman_active": true, "kinetic_energy": "Na 100%"}]}, "ground_state": {"method": "r²SCAN+rVV10", "program": "dft", "energy_above_hull_meV_per_atom": 15, "magnetic_order": "none"}, "notes_on_the_results": {"notes": ["The Born charges, as means over directions and each element's atoms, are 1.02 for Na and −3.07 for Sb. A line's dipole needn't follow from the mean Born charges, since their principal values run from 0.86 to 1.36 for Na. A flat surface's strongest phonon polariton, at which the permittivity is −1, lies at 132 cm⁻¹.", "The remaining notes are on the crystal's structure and ground state.", "The crystal lies 15 meV per atom above another structure of this formula, a measured one (COD 1010292) in space group P6_3/mmc."]}, "run_times": {"this_property": ["r²SCAN+rVV10 finite-difference Γ-point phonons with their ground state (4 atoms, 6×6×6 k-mesh): 23 s on 4 vCPUs (Intel Xeon).", "r²SCAN+rVV10 finite-difference Γ-point phonons with their ground state (4 atoms, 1,024 k-points): 11 s on 16 vCPUs (Intel Xeon).", "r²SCAN DFPT permittivity and Born charges with their ground state (4 atoms, 6×6×6 k-mesh, 9×9×9 k-mesh for the density and further k-points of its own for the field's response): 26 s on 4 vCPUs (AMD EPYC).", "Together these used 6.2 vCPU-minutes."]}}